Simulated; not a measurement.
{"formula": "Tl2Cu2TeO6", "space_group": "C2/m", "property": "effective masses", "method": {"name": "r²SCAN without spin–orbit coupling or phonons, as the bare bands' conductivity masses, averaged over each edge's carriers at 300 K", "program": "The DFT code and BoltzTraP2 26.3.1"}, "notes": ["A carrier's mass is the harmonic mean over directions.", "The distance to the next band is the least at one k-point, among the states within 0.1 eV of the edge.", "Spin–orbit coupling on its heavy atoms can change the masses markedly.", "The moments are held in their order, which a real crystal may have lost at 300 K. Another order, even of nearly the same energy, can halve or double a heavy mass.", "Coordinates of k are in the reciprocal axes of the conventional cell.", "The remaining notes are on the crystal's structure and ground state.", "r²SCAN binds monovalent Cu in oxides too weakly against divalent Cu and the metal, by about 0.1 eV for each Cu atom in our test against measurement. So it makes Cu₂O unstable against CuO and Cu, though the real one is stable.", "r²SCAN can choose the wrong magnetic order, or give one to a crystal that really has none."], "caution": "Some of these results are doubtful; see the notes after them.", "values": {"electron_mass_mₑ": 6.5, "electron_masses_by_direction_mₑ": {"along a": 5.2, "along b": 6.0, "normal to the ab plane": 9.9}, "electron_density_of_states_mass_mₑ": 12, "effective_density_of_conduction_states_at_300_K_per_cm3": 1.1e+21, "conduction_bottom_at": "near k = (0.72, 0, −0.35)", "distance_to_the_next_conduction_band_of_its_spin_eV": 0.09, "hole_mass_mₑ": 1.4, "hole_masses_by_direction_mₑ": {"at 7° from [10−1]": 0.78, "along b": 2.3, "at 19° from [101]": 2.6}, "hole_density_of_states_mass_mₑ": 2.2, "effective_density_of_valence_states_at_300_K_per_cm3": 8.2e+19, "valence_top_at": "near k = (0.14, 0.02, 0.15)", "distance_to_the_next_valence_band_of_its_spin_eV": 0.07}, "structure": {"cell": {"a": 5.858, "b": 8.758, "c": 7.054, "beta": 112.79}, "sites": [["Tl", "4g", 0, 0.183, 0], ["Cu", "4h", 0, 0.3339, 0.5], ["Te", "2c", 0, 0, 0.5], ["O", "4i", 0.2565, 0, 0.3769], ["O", "8j", 0.1804, 0.1635, 0.6784]], "relaxed_in": "r²SCAN", "starting_structure": "a calculated one, made by putting other elements into a structure from the Materials Project or the Crystallography Open Database and relaxing it with the learned potential PET-OMat"}, "ground_state": {"method": "r²SCAN", "program": "dft", "energy_above_hull_meV_per_atom": 54, "magnetic_order": "antiferromagnetic"}, "notes_on_the_results": {"notes": ["The conduction band comes within 0.02 eV of its bottom at a point near k = (0.25, 1, 0) too.", "HSE06 puts the conduction bottom near k = (0.29, 0.96, −0.17), so the electrons' masses may differ from these.", "The remaining notes are on the crystal's structure and ground state.", "Without a U, the gap in r²SCAN of a compound with moments on an open d shell can be several times too narrow."], "on_the_method": {"known_error": "We have no test on magnets or on bands as narrow as its electrons', whose masses depend strongly on the functional, and whose real carriers often hop as small polarons."}}, "run_times": {"this_property": ["r²SCAN single point with band energies, 6 runs (11 atoms, 245 k-points, spin-polarised): from 15 s (bands at 2 k-points) to 46 s (bands at 320 k-points) on 16 vCPUs (Intel Xeon), summing to 3.5 min.", "BoltzTraP2, band interpolation and Boltzmann transport (11 atoms, 10 bands, 624 irreducible k-points): 20 s on 4 vCPUs (AMD EPYC).", "Together these used 57 vCPU-minutes."]}}